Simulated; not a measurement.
{"formula": "Ca2AlNbO6", "space_group": "P2_1/c", "property": "relaxed structure and ground state", "method": {"name": "PBEsol", "program": "dft", "in_general": "The crystal is relaxed with density functional theory in a plane-wave PAW code, using PBEsol, a GGA functional, with spin. DFT starts from a learned potential's guess (PET-MAD or PET-OMat) where that lies near the starting structure, and from the starting structure too where the guess goes far. A few collinear magnetic orders are tried wherever a moment survives, and the relaxation keeps the starting symmetry unless such an order lowers it. All this is at 0 K, for perfectly ordered crystals, without zero-point energy, spin–orbit coupling, a Hubbard U or long-range dispersion forces."}, "structure": {"cell": {"a": 5.34, "b": 5.419, "c": 9.268, "beta": 125.04}, "sites": [["Ca", "4e", 0.2403, 0.0395, 0.7488], ["Al", "2a", 0, 0, 0], ["Nb", "2d", 0.5, 0, 0.5], ["O", "4e", 0.1671, 0.2156, 0.461], ["O", "4e", 0.2448, 0.7074, 0.4602], ["O", "4e", 0.3203, 0.0179, 0.2452]], "relaxed_in": "PBEsol", "starting_structure": "a calculated one from the Open Quantum Materials Database", "before_relaxation": {"space_group": "P2_1/c", "cell": {"a": 5.363, "b": 5.446, "c": 9.312, "beta": 125.04}, "sites": [["Ca", "4e", 0.2407, 0.04, 0.7487], ["Al", "2a", 0, 0, 0], ["Nb", "2d", 0.5, 0, 0.5], ["O", "4e", 0.1633, 0.2154, 0.4607], ["O", "4e", 0.2447, 0.7045, 0.4599], ["O", "4e", 0.3197, 0.019, 0.2435]]}}, "values": {"volume_Å3_per_atom": 10.98, "density_g_per_cm3": 4.48, "formation_energy_eV_per_atom": -3.095, "band_gap_eV": 3.64, "least_direct_gap_eV": 3.69, "magnetic_order": "none"}, "notes_on_the_results": {"notes": ["Relaxed Ca₂AlNbO₆: space group P2_1/c, 20 atoms in the primitive cell, 10.98 Å³ per atom, 4.48 g/cm³", "Neighbours: Ca has 10 O (8 at 2.34 to 2.67 and 2 at 3.04 to 3.05 Å) [2 more O at 3.24 to 3.25 Å]. Al has 6 O (4 at 1.91 and 2 at 1.92 Å) [AlO₆ octahedron]. Nb has 6 O at 1.98 Å [NbO₆ octahedron]. O1 has 1 Al at 1.92 Å, 1 Nb at 1.98 Å (Al–O–Nb 155°) and 3 Ca (1 at 2.36, 1 at 2.58 and 1 at 2.64 Å). O2 has 1 Al at 1.91 Å, 1 Nb at 1.98 Å (Al–O–Nb 155°) and 3 Ca (1 at 2.36, 1 at 2.57 and 1 at 2.67 Å). O3 has 1 Al at 1.91 Å, 1 Nb at 1.98 Å (Al–O–Nb 155°) and 4 Ca (2 at 2.34 to 2.44 and 2 at 3.04 to 3.05 Å). The shortest Ca–Al distance is 3.13 Å, Ca–Nb 3.14 Å, Ca–Ca 3.74 Å and Al–Nb 3.79 Å.", "Formation energy: −3.095 eV per atom, from fcc Ca (space group Fm-3m), fcc Al (space group Fm-3m), bcc Nb (space group Im-3m) and O₂ molecules.", "Magnetism: no moments survive from a start with parallel spins.", "Band gap (PBEsol): 3.64 eV, indirect, from a point near k = (0.4, 0.33, −0.4) to Γ. The least direct gap is 3.69 eV, at Γ. Here k is in the reciprocal axes of the conventional cell."]}, "run_times": {"this_calculation": ["PBEsol single point, 2 runs (20 atoms): 10 s (200 k-points) and 25 s (36 k-points, spin-polarised) on 4 vCPUs.", "PBEsol relaxation (20 atoms, 36 k-points, 7 steps): 22 s on 4 vCPUs (AMD EPYC).", "PBEsol single point with band energies (20 atoms, 36 k-points, bands at 97 k-points): 11 s on 16 vCPUs (Intel Xeon).", "PBEsol single point with band energies (20 atoms, 36 k-points, bands at 26 k-points): 8 s on 4 vCPUs (AMD EPYC).", "Together these used 7.3 vCPU-minutes."]}}